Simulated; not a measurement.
{"formula": "Cs4IrH6", "space_group": "R-3c", "property": "electric field gradients and quadrupole couplings", "method": {"name": "r²SCAN+rVV10", "program": "dft", "known_error": "These runs use's own PAW data, which differ from the ground state's."}, "notes": ["The gradients are for atoms at rest. Vzz is the tensor's principal value of largest size. A coupling is the size of eQVzz/h, for the isotope's tabulated quadrupole moment Q (Stone, IAEA, INDC(NDS)-0833, 2021). A site's number counts its element's sites in the structure's order.", "Spin–orbit coupling is left out, which can move the gradients at and beside Ir. In our tests it moved some heavy elements' by next to nothing, and Bi's in Bi₂Se₃ by over half.", "Our tests had no ²H."], "caution": "Some of these results are doubtful; see the notes after them.", "values": {"sites": {"Cs1": {"Vzz_1e21_V_per_m2": -29.1, "asymmetry": 0.0, "isotope": "133Cs", "quadrupole_coupling_size_MHz": 2.41, "highest_NQR_line_MHz": 0.516}, "Cs2": {"Vzz_1e21_V_per_m2": -26.0, "asymmetry": 0.08, "isotope": "133Cs", "quadrupole_coupling_size_MHz": 2.15, "highest_NQR_line_MHz": 0.461}, "Ir": {"Vzz_1e21_V_per_m2": -0.1, "asymmetry": 0.0, "Vzz_axis": "along c", "isotope": "191Ir", "quadrupole_coupling_size_MHz": 1.94, "highest_NQR_line_MHz": 0.972}, "H": {"Vzz_1e21_V_per_m2": 1.11, "asymmetry": 0.0, "isotope": "2H", "quadrupole_coupling_size_MHz": 0.077, "highest_NQR_line_MHz": 0.058}}}, "structure": {"cell": {"a": 11.852, "c": 14.909}, "sites": [["Cs", "6a", 0, 0, 0.25], ["Cs", "18e", 0.433, 0, 0.25], ["Ir", "6b", 0, 0, 0], ["H", "36f", 0.0373, 0.1305, 0.4346]], "relaxed_in": "r²SCAN+rVV10", "starting_structure": "a calculated one from the Alexandria database"}, "ground_state": {"method": "r²SCAN+rVV10", "program": "dft", "energy_above_hull_meV_per_atom": 60, "magnetic_order": "none"}, "notes_on_the_results": {"notes": ["At Ir, a coarser mesh of k-points changes the gradient by 34%.", "By Löwdin's projections in the DFT code, Ir's d orbitals hold 7.97 electrons, and dxy + dx²−y² − (dxz + dyz)/2 − dz² is 0.00, with z along the axis of Vzz. These counts move charge from anions to cations, so they compare only between sites with like neighbours, and to about 0.03 electron. A positive imbalance makes Vzz more positive, but uneven p orbitals, which aren't counted, often outweigh it.", "The gradient at Ir is less sure than the known error says.", "At Cs1, Cs2 and H, a coarser mesh of k-points may change the gradient by up to a quarter, or by 0.04 × 10²¹ V/m² where it is small.", "The remaining notes are on the crystal's structure and ground state.", "The ground state's Fermi level lies about 1.1 eV above a gap of about 1.0 eV, with 2 electrons between them for every 22 atoms."]}, "run_times": {"this_property": ["r²SCAN+rVV10 single point with electric field gradients (22 atoms, 500 k-points): 2.4 min on 4 vCPUs (Intel Xeon).", "r²SCAN+rVV10 single point with electric field gradients on a coarser k-mesh as a check (22 atoms, 175 k-points): 51 s on 4 vCPUs (Intel Xeon).", "r²SCAN+rVV10 single point (22 atoms, 175 k-points): 23 s on 16 vCPUs (Intel Xeon).", "Together these used 19 vCPU-minutes."]}}